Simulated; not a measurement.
{"material": "amorphous SiO₂/largely crystalline HfO₂ with an oxide layer of 75% P and 25% Ti", "family": "dipole layers between amorphous silica and largely crystalline hafnia", "design": {"dopant": "P", "codopant": "Ti", "share": 25}, "added_cations_1e14_per_cm2": {"P": 5.44, "Ti": 1.81}, "method": "Learned potentials made this structure. NEP89 quenched the two films, and PET-MAD relaxed them, and then, with every mass set to 25 u, melted the middle of the stack at 5000 K, held it at 3200 K for 4.5 ps, cooled it to 1400 K in 9 ps and then to 100 K, and relaxed it. r²SCAN at 500 eV (PAW, Γ point, dipole correction) then relaxed it for up to 12 steps, towards 0.12 eV/Å. Atoms tagged 0 stayed where the potentials put them, and those tagged 2 moved as one body. The undoped stacks' and crystalline oxides' values were calculated beforehand in the DFT code, with the same PAW files. A threshold shift is the vacuum step of a blank, which is the same stack with a layer of HfO₂, less this stack's. Each film's order is measured by the strongest Bragg peak of its outermost 12 cations, which is 1 in a perfect crystal. With only that many atoms, even a glass has a sizeable peak by chance. They are mostly atoms that are held during the melt, so either film can be less ordered nearer the layer. A cell counts only if a chain of bonds to oxygen joins the silica to the hafnia. By our own rule, a bond is within 1.25 times the sum of two covalent radii, or 3.1 Å for Ag, Cd, Hg, Tl, Pb, Bi and Po. This test wasn't applied to the blank's cells, or to those of the check against measurements. In trials with P alone, no chain of bonds joined the silica to the hafnia in 3 of 16 cells. The shift of such a cell is that of two separate faces with the oxide between them, and not of a bonded gate stack.", "check_against_measurements": "This method missed its check: for six elements, differences between mean shifts were 0.32 V off, where 0.25 was allowed and predicting no change gives 0.44. That supports a large change's direction, and not its size. The other quantities are unchecked. No measured shift was compared for P. Measured with Ti alone, in other stacks: about +0.25 V for 1 nm of its oxide (Maeng et al., Applied Physics Letters 96, 082905, 2010).", "limits": "There is no silicon channel, gate metal or fixed charge, and the layer was put at the interface by hand. The potentials have no explicit long-range electrostatics. PET-MAD's energies favour large dipoles more than r²SCAN's do, so it probably exaggerates differences between layers. The slab's free faces can set its gap. The melt's height is fixed by an assumed volume for each oxide, which the added thickness mostly repeats.", "zero_of_the_shifts": "The blank only adds HfO₂ to HfO₂, which should shift nothing, yet its vacuum step lies 0.26 ± 0.05 V from that of the stack with no layer, for an unknown cause. So the zero of these shifts is unsure by about that much, and those from the blank were mostly more negative than the measured ones.", "threshold_shift_of_all_cells_V": {"mean": -0.419, "standard_error": 0.09, "cells": 112, "mean_from_the_stack_with_no_layer": -0.178}, "r2SCAN": {"vacuum_step_hafnia_less_silica_eV": -0.363, "slab_gap_eV": 2.478, "highest_filled_state_shares": {"O": 0.93, "Si": 0.0, "Hf": 0.07, "P": 0.0, "Ti": 0.0}, "lowest_empty_state_shares": {"O": 0.21, "Si": 0.0, "Hf": 0.0, "P": 0.01, "Ti": 0.78}, "threshold_shift_V": -0.433, "largest_force_left_eV_per_angstrom": 0.118, "dopants": {"P": {"effective_coordination_number": 3.88, "oxygen_bond_angstrom": 1.537, "share_of_its_oxygens_on_Si": 0.05, "share_of_its_oxygens_on_Hf": 0.59}, "Ti": {"effective_coordination_number": 3.77, "oxygen_bond_angstrom": 1.802, "share_of_its_oxygens_on_Si": 0.0, "share_of_its_oxygens_on_Hf": 0.29}}, "strongest_Bragg_peak_of_the_outermost": {"Hf": 1.0, "Si": 0.59}, "fewest_bonds_to_cut_to_part_the_films": 2, "Si_O_Si_bridges": 47, "oxygens_on_one_Si": 2, "O_O_bonds": 0}, "structure_from_the_learned_potentials": {"cell_angstrom": [10.5, 10.5, 30.0], "elements": "O Si O O Si O O O Si O O O Si Si O O Si O O Si Si Si O O O O O O O Si Si O O Si O Si Si O Si O O O O O O O Si O O Si O Si O Si O Si O O O Si O O O Si O O Si Si O O O O O O Hf O O Hf O Hf O Hf O O Hf O O O O O O Hf O O Hf Hf O O Hf O Hf O O O O O O Hf Hf Hf O Hf O Hf Hf O Hf O O O O Hf O O O Hf Hf O O Hf O O O Hf O O Hf O O O Hf O O O O O O O P P O P O Ti P O O O O O Ti O O O P O P O O O O", "tags": "111010011110011110000000011011011100110100001000111110100110100100001011222122221211212122112121111122112111112221121122112212211222121112221221111111111111111111111111111", "positions_angstrom": [[10.453, 7.655, 12.175], [9.789, 9.108, 11.914], [5.98, 6.187, 9.074], [5.727, 4.44, 7.313], [3.019, 8.202, 10.886], [9.86, 3.636, 5.913], [4.069, 10.345, 7.652], [7.566, 7.822, 10.465], [0.678, 1.282, 11.914], [6.876, 3.891, 9.707], [4.435, 7.825, 10.197], [3.89, 1.062, 5.31], [5.192, 7.603, 6.098], [6.101, 1.012, 10.88], [0.783, 5.884, 10.308], [3.198, 5.791, 9.125], [1.735, 6.507, 9.179], [2.062, 2.992, 5.662], [9.553, 6.292, 6.071], [6.739, 4.906, 8.471], [4.602, 10.347, 6.107], [10.162, 10.208, 6.539], [0.714, 2.523, 7.85], [4.682, 3.587, 5.225], [3.867, 2.398, 7.568], [8.346, 9.084, 12.658], [2.247, 1.449, 12.259], [0.279, 1.008, 5.742], [8.939, 2.356, 9.162], [8.482, 8.618, 9.358], [3.622, 2.554, 5.948], [2.466, 7.091, 11.967], [4.795, 1.33, 11.798], [7.055, 8.65, 11.77], [6.201, 0.14, 6.274], [4.479, 6.776, 8.941], [0.962, 6.431, 11.83], [0.507, 1.403, 10.315], [4.22, 1.172, 8.594], [3.138, 1.078, 9.78], [7.399, 4.626, 5.337], [4.439, 8.884, 5.4], [8.222, 4.952, 7.784], [5.248, 6.187, 5.303], [5.672, 1.25, 9.32], [1.017, 6.368, 7.779], [5.783, 4.693, 5.721], [9.318, 7.638, 8.407], [0.609, 5.089, 12.642], [9.898, 3.981, 12.612], [3.128, 9.651, 11.561], [3.358, 0.751, 11.35], [0.198, 10.326, 12.45], [8.778, 4.847, 6.238], [6.366, 9.962, 11.175], [7.301, 9.563, 6.777], [8.658, 9.953, 5.998], [10.453, 2.464, 12.688], [4.391, 9.151, 14.002], [10.303, 7.266, 7.163], [7.392, 1.896, 11.253], [10.142, 0.188, 8.093], [4.367, 7.405, 7.468], [8.091, 3.06, 10.347], [7.586, 9.566, 8.38], [0.325, 8.695, 6.509], [10.347, 1.604, 8.861], [0.586, 2.57, 6.234], [8.974, 4.049, 11.283], [6.732, 8.081, 6.374], [9.516, 9.413, 10.337], [1.962, 8.081, 9.631], [8.73, 9.42, 22.76], [5.23, 6.697, 22.96], [1.731, 8.171, 24.345], [3.448, 9.254, 16.527], [3.472, 1.775, 24.769], [10.477, 0.335, 23.239], [5.224, 4.168, 22.763], [10.477, 5.584, 23.246], [8.418, 3.52, 16.467], [5.233, 8.17, 24.35], [5.121, 2.375, 19.142], [1.7, 0.199, 19.227], [6.978, 0.333, 23.246], [5.689, 7.552, 20.446], [6.976, 1.773, 24.774], [7.054, 5.322, 21.055], [10.48, 9.466, 24.712], [1.728, 6.696, 22.957], [6.069, 7.806, 12.751], [6.742, 6.559, 19.137], [1.727, 1.447, 22.953], [4.338, 9.966, 18.728], [8.724, 2.92, 24.35], [1.852, 9.342, 20.651], [3.592, 0.198, 21.068], [4.734, 6.672, 14.596], [8.499, 3.777, 20.78], [10.34, 5.31, 20.939], [1.725, 2.919, 24.346], [6.984, 9.466, 24.722], [7.038, 0.842, 17.477], [10.405, 2.755, 20.888], [3.48, 7.027, 24.769], [10.031, 4.734, 17.776], [3.353, 2.862, 20.863], [5.26, 3.721, 20.599], [0.097, 1.406, 19.342], [3.63, 6.575, 19.699], [10.477, 1.772, 24.77], [3.478, 5.584, 23.244], [8.729, 6.697, 22.958], [3.375, 1.571, 19.238], [1.648, 4.023, 20.643], [8.727, 1.45, 22.957], [10.486, 6.556, 19.266], [0.044, 7.544, 17.459], [3.482, 9.469, 24.721], [10.482, 7.024, 24.774], [1.843, 5.655, 19.268], [8.789, 9.19, 20.612], [5.236, 9.418, 22.764], [5.228, 1.446, 22.96], [3.46, 5.299, 21.201], [8.731, 8.171, 24.347], [6.978, 5.582, 23.248], [8.572, 7.296, 19.726], [7.07, 10.244, 21.158], [3.478, 0.333, 23.243], [6.968, 4.215, 24.724], [1.734, 9.418, 22.76], [3.411, 8.136, 20.961], [5.224, 2.921, 24.349], [6.968, 2.696, 21.049], [10.361, 0.048, 21.05], [5.275, 9.457, 20.645], [8.719, 4.17, 22.766], [6.982, 7.023, 24.775], [1.725, 4.168, 22.763], [10.267, 4.111, 15.645], [10.47, 4.215, 24.72], [3.473, 4.218, 24.721], [5.124, 5.255, 19.17], [9.022, 10.351, 18.844], [1.387, 8.468, 14.812], [1.4, 2.998, 15.604], [2.973, 1.672, 17.139], [5.324, 7.916, 14.137], [7.684, 10.153, 17.992], [2.467, 8.246, 18.639], [8.725, 3.868, 17.897], [8.948, 2.664, 18.818], [0.119, 7.459, 15.728], [7.639, 7.941, 16.063], [1.625, 2.764, 19.062], [4.676, 7.57, 17.982], [6.939, 9.147, 18.906], [7.772, 4.69, 18.764], [7.213, 6.915, 17.066], [2.749, 9.552, 14.894], [8.782, 7.48, 15.163], [1.921, 0.653, 15.157], [0.405, 1.336, 17.129], [1.681, 1.662, 16.352], [0.626, 5.825, 15.406], [3.739, 8.776, 17.943], [0.276, 8.115, 20.457], [9.178, 4.181, 14.019], [8.211, 9.229, 16.748], [6.479, 8.477, 15.15]]}, "structure_after_r2SCAN": {"cell_angstrom": [10.5, 10.5, 30.0], "elements": "O Si O O Si O O O Si O O O Si Si O O Si O O Si Si Si O O O O O O O Si Si O O Si O Si Si O Si O O O O O O O Si O O Si O Si O Si O Si O O O Si O O O Si O O Si Si O O O O O O Hf O O Hf O Hf O Hf O O Hf O O O O O O Hf O O Hf Hf O O Hf O Hf O O O O O O Hf Hf Hf O Hf O Hf Hf O Hf O O O O Hf O O O Hf Hf O O Hf O O O Hf O O Hf O O O Hf O O O O O O O P P O P O Ti P O O O O O Ti O O O P O P O O O O", "tags": "111010011110011110000000011011011100110100001000111110100110100100001011222122221211212122112121111122112111112221121122112212211222121112221221111111111111111111111111111", "positions_angstrom": [[10.431, 7.643, 12.153], [9.764, 9.094, 11.92], [5.986, 6.197, 9.057], [5.727, 4.44, 7.313], [3.006, 8.18, 10.902], [9.86, 3.636, 5.913], [4.069, 10.345, 7.652], [7.522, 7.824, 10.497], [0.664, 1.266, 11.913], [6.891, 3.91, 9.716], [4.424, 7.804, 10.208], [3.89, 1.062, 5.31], [5.192, 7.603, 6.098], [6.091, 1.028, 10.875], [0.8, 5.841, 10.329], [3.203, 5.781, 9.113], [1.732, 6.481, 9.189], [2.062, 2.992, 5.662], [9.553, 6.292, 6.071], [6.739, 4.906, 8.471], [4.602, 10.347, 6.107], [10.162, 10.208, 6.539], [0.714, 2.523, 7.85], [4.682, 3.587, 5.225], [3.867, 2.398, 7.568], [8.326, 9.062, 12.677], [2.233, 1.421, 12.265], [0.279, 1.008, 5.742], [8.958, 2.383, 9.194], [8.452, 8.598, 9.374], [3.622, 2.554, 5.948], [2.445, 7.078, 11.986], [4.786, 1.325, 11.796], [7.009, 8.674, 11.806], [6.201, 0.14, 6.274], [4.479, 6.776, 8.941], [0.94, 6.41, 11.852], [0.508, 1.367, 10.31], [4.22, 1.172, 8.594], [3.139, 1.08, 9.779], [7.399, 4.626, 5.337], [4.439, 8.884, 5.4], [8.222, 4.952, 7.784], [5.248, 6.187, 5.303], [5.673, 1.27, 9.311], [1.017, 6.368, 7.779], [5.783, 4.693, 5.721], [9.318, 7.638, 8.407], [0.55, 5.104, 12.706], [9.872, 3.961, 12.698], [3.137, 9.638, 11.538], [3.352, 0.74, 11.351], [0.176, 10.313, 12.457], [8.778, 4.847, 6.238], [6.383, 9.983, 11.142], [7.301, 9.563, 6.777], [8.658, 9.953, 5.998], [10.443, 2.45, 12.684], [4.13, 9.104, 14.151], [10.303, 7.266, 7.163], [7.38, 1.908, 11.255], [10.142, 0.188, 8.093], [4.367, 7.405, 7.468], [8.097, 3.08, 10.383], [7.586, 9.566, 8.38], [0.325, 8.695, 6.509], [10.347, 1.604, 8.861], [0.586, 2.57, 6.234], [8.942, 4.056, 11.364], [6.732, 8.081, 6.374], [9.483, 9.401, 10.346], [1.952, 8.052, 9.642], [8.402, 9.476, 23.022], [4.902, 6.754, 23.221], [1.403, 8.228, 24.607], [3.248, 9.336, 16.751], [3.144, 1.832, 25.031], [10.149, 0.391, 23.501], [4.896, 4.224, 23.025], [10.149, 5.64, 23.508], [8.145, 3.632, 16.678], [4.905, 8.227, 24.612], [4.79, 2.492, 19.387], [1.378, 0.29, 19.475], [6.65, 0.39, 23.508], [5.366, 7.624, 20.699], [6.648, 1.829, 25.036], [6.722, 5.384, 21.294], [10.152, 9.523, 24.974], [1.4, 6.753, 23.219], [5.95, 7.991, 12.837], [6.417, 6.659, 19.366], [1.399, 1.504, 23.215], [4.044, 10.053, 18.986], [8.396, 2.976, 24.612], [1.527, 9.435, 20.907], [3.267, 0.267, 21.32], [4.696, 6.625, 14.568], [8.18, 3.855, 21.027], [10.006, 5.378, 21.198], [1.397, 2.975, 24.608], [6.656, 9.523, 24.984], [6.724, 0.927, 17.746], [10.086, 2.82, 21.132], [3.152, 7.083, 25.031], [9.783, 4.788, 18.0], [3.027, 2.928, 21.134], [4.941, 3.818, 20.857], [-0.22, 1.494, 19.579], [3.308, 6.653, 19.95], [10.149, 1.828, 25.032], [3.15, 5.64, 23.506], [8.401, 6.754, 23.22], [3.065, 1.656, 19.508], [1.332, 4.093, 20.9], [8.399, 1.506, 23.219], [10.149, 6.622, 19.541], [-0.263, 7.597, 17.704], [3.154, 9.526, 24.982], [10.154, 7.081, 25.035], [1.51, 5.747, 19.551], [8.465, 9.275, 20.865], [4.908, 9.474, 23.026], [4.9, 1.502, 23.222], [3.154, 5.371, 21.449], [8.403, 8.227, 24.609], [6.65, 5.639, 23.509], [8.246, 7.376, 20.002], [6.744, 10.306, 21.416], [3.15, 0.39, 23.505], [6.64, 4.272, 24.986], [1.406, 9.475, 23.021], [3.078, 8.208, 21.205], [4.896, 2.978, 24.61], [6.652, 2.773, 21.279], [10.038, 0.118, 21.299], [4.948, 9.517, 20.921], [8.391, 4.226, 23.028], [6.654, 7.08, 25.036], [1.397, 4.224, 23.025], [10.031, 4.104, 15.858], [10.142, 4.272, 24.982], [3.145, 4.275, 24.983], [4.817, 5.346, 19.419], [8.719, 10.431, 19.078], [1.187, 8.479, 15.063], [1.202, 3.045, 15.788], [2.69, 1.704, 17.392], [5.171, 7.949, 14.216], [7.374, 10.232, 18.24], [2.175, 8.348, 18.843], [8.454, 3.97, 18.116], [8.645, 2.756, 19.028], [-0.138, 7.5, 15.982], [7.37, 8.031, 16.274], [1.314, 2.852, 19.308], [4.397, 7.652, 18.235], [6.643, 9.209, 19.143], [7.522, 4.821, 18.981], [6.916, 7.014, 17.273], [2.532, 9.575, 15.117], [8.536, 7.568, 15.402], [1.672, 0.668, 15.394], [0.12, 1.451, 17.315], [1.431, 1.712, 16.564], [0.319, 5.85, 15.627], [3.468, 8.865, 18.192], [-0.03, 8.195, 20.674], [9.147, 4.099, 14.116], [7.892, 9.333, 16.965], [6.246, 8.542, 15.297]]}, "notes_on_the_results": {"note": "This is one small cell. Its step scatters from cell to cell by 0.6 to 1.2 V, depending on the layer, so only the mean of many is a prediction. A state's shares are as the DFT code divides it among the atoms, and another division would give other shares. In 32 of the 112 cells in the mean, cutting 3 bonds or fewer would part the two films. The other 80 have a mean shift of −0.44 ± 0.11 V."}, "run_times": ["melt and quench of 2 cells with the learned potential PET-MAD, 64 runs (171 atoms): 2,286 to 6,537 s each on 4 vCPUs (AMD EPYC, Intel Xeon).", "r²SCAN relaxation, 127 runs (171 atoms): 95 to 1,172 s each on 16 vCPUs (AMD EPYC, Intel Xeon).", "HSE06 single point, 3 runs (171 atoms): 509 to 821 s each on 16 vCPUs (AMD EPYC, Intel Xeon)."]}